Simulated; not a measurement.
{"guest": "Ag", "face": "C49-TiSi₂(021)", "about": "Ag in place of Si, from the face inwards. That bears on whether it gathers at the face of a growing film of TiSi2, or is buried in it. The face was cut from the crystal with a = 3.54, b = 13.59, c = 3.57 Å, with Si outermost. By rev-vdW-DF2's static energies this ending would take up more Si even at the film's Si-poor limit, so the real face would probably be partly covered.", "method": "Plane-wave PAW DFT in VASP 6.6.1, with its usual datasets at 450 eV. rev-vdW-DF2 made the structures, from the proposals of the learned potential PET-MAD. RPBE, BEEF-vdW and r²SCAN+rVV10 are single points on those, with all lengths scaled to each one's own lattice. The face is an ideal one, in a small cell with no other defect, and energies are electronic unless they say otherwise. The slab is Ti24Si48, 11.8 Å thick with its lowest 24 atoms held, in a cell of 0.81 nm² by 25.3 Å. Its k-mesh is 2×2 shifted for structures and 4×4 shifted for energies, which are extrapolated from a Gaussian smearing of 0.2 eV, and have a dipole correction. The slab's runs have no spin, and each state was tested for a magnet from one start in rev-vdW-DF2. Against rev-vdW-DF2's, lengths are +0.8% in RPBE, -0.1% in BEEF-vdW, -0.4% in r²SCAN+rVV10. The guest is counted from solid Ag, and the atom that it replaces from solid Si, which needn't be in equilibrium with this compound.", "search": "One Si atom was replaced in each of 4 of its planes, which belong to 2 unlike sublattices. Energies are compared within each. At each site, PET-MAD relaxed 32 starts up to 1.5 Å off the site, and DFT the lowest one or two that stayed within 2.4 Å of it and left the other atoms on theirs. Any structure in which whole planes of the film had slid was set aside, even if lower, since these values are for the unfaulted film. The guest may be lower between the atoms, on top of the face, or where a neighbour has filled the site, none of which is sought here, and nor is any barrier.", "known_errors": ["Our check against measurements, mostly quoted ones, had only lone atoms in pure metals, with no halogen and only two on a lattice site. It added the interstitials' zero-point energies. For the deepest H's energy against the enthalpy of solution in the bulk, in 14 cases (H), rev-vdW-DF2 was off by a mean 0.11 eV (24% of their mean size), and by 21% in the changes between them, which met our mark. The first figure is 42% in RPBE, 52% in BEEF-vdW and 23% in r²SCAN+rVV10. For the face's state against the deepest, beside the enthalpy of segregation, in 15 cases (C, S, Si and H), rev-vdW-DF2 was off by a mean 0.29 eV (23% of their mean size), and by 56% in the changes between them, which missed our mark. The first figure is 25% in RPBE, 25% in BEEF-vdW and 30% in r²SCAN+rVV10. Those on a lattice site were off by 0.70 eV (50%) and 0.75 eV (79%), against measurements that we had marked beforehand as weak.", "In random samples, the differences between a case's states and tops moved by a mean 0.01 eV (1% of their mean size) and at most 0.10 eV, in 174 cases, with two more k-points each way in rev-vdW-DF2. Lone atoms' formation energies then moved by a mean 0.01 eV (1% of their mean size) and at most 0.14 eV, in 171 cases. The Bader charges' grid wasn't tested.", "Our DFT code, a second code with its own datasets, differed on the energies between states and tops by a mean 0.02 eV (1% of their mean size) and at most 0.14 eV, in 122 cases, and in r²SCAN+rVV10 by a mean 0.02 eV (1% of their mean size) and at most 0.15 eV, in 122 cases. It didn't repeat the formation energies.", "On lattice sites, a larger slab moved those differences in rev-vdW-DF2 by a mean 0.11 eV (13% of their mean size) and at most 0.53 eV, in 18 cases, and the formation energies by a mean 0.09 eV (5% of their mean size) and at most 0.59 eV, in 20 cases.", "Between the atoms, a larger slab moved those differences in rev-vdW-DF2 by a mean 0.08 eV (4% of their mean size) and at most 0.37 eV, in 9 cases, and the formation energies by a mean 0.05 eV (4% of their mean size) and at most 0.20 eV, in 9 cases.", "With three times the starts, on the same potential, 1 of 119 states and 1 of 15 tops were new or over 0.05 eV lower."], "sites": [{"site_under_the_outermost_atoms_Å": 0.0, "sublattice": "A", "the_guest_lies": "in the site", "formation_energy_eV": {"rev-vdW-DF2": 0.51, "RPBE": 0.3, "BEEF-vdW": 0.34, "r²SCAN+rVV10": 0.58, "range": "0.28 eV, 65% of their mean size", "signs": "agree"}, "energy_over_that_at_5.4_Å_eV": {"rev-vdW-DF2": -1.14, "RPBE": -1.37, "BEEF-vdW": -1.53, "r²SCAN+rVV10": -1.16, "range": "0.39 eV, 30% of their mean size", "signs": "agree"}, "in_rev-vdW-DF2": {"move_off_the_site_Å": 0.6, "height_over_the_clean_face's_outermost_atoms_Å": 0.4, "nearest_neighbours_Å": {"Si": [2.68, 3.05], "Ti": [2.8, 2.8, 3.15, 3.15]}, "bader_charge_e": -0.3, "largest_move_of_a_film_atom_Å": 0.12, "it_and_its_neighbours_Å": "Ag 0.00 0.00 0.40; Si -0.56 0.38 -2.20; Ti 2.01 0.84 -1.35; Ti -0.08 -2.18 -1.35; Si 2.45 -1.69 -0.26; Ti -0.72 2.69 -1.09; Ti -2.77 -0.28 -1.09"}}, {"site_under_the_outermost_atoms_Å": 0.3, "sublattice": "B", "the_guest_lies": "in the site", "formation_energy_eV": {"rev-vdW-DF2": 0.45, "RPBE": 0.29, "BEEF-vdW": 0.35, "r²SCAN+rVV10": 0.51, "range": "0.22 eV, 55% of their mean size", "signs": "agree"}, "energy_over_that_at_5.1_Å_eV": {"rev-vdW-DF2": -0.86, "RPBE": -1.07, "BEEF-vdW": -1.18, "r²SCAN+rVV10": -0.9, "range": "0.32 eV, 32% of their mean size", "signs": "agree"}, "in_rev-vdW-DF2": {"move_off_the_site_Å": 0.48, "height_over_the_clean_face's_outermost_atoms_Å": -0.02, "nearest_neighbours_Å": {"Si": [2.76, 2.76, 2.89, 3.26], "Ti": [2.76, 2.76, 3.16]}, "bader_charge_e": -0.26, "largest_move_of_a_film_atom_Å": 0.17, "it_and_its_neighbours_Å": "Ag 0.00 0.00 -0.02; Si -0.06 -2.10 -1.82; Ti -2.31 -0.68 -1.37; Si 1.94 0.80 -1.82; Ti -0.18 2.40 -1.37; Si -2.37 1.64 0.03; Ti 2.46 -1.70 -1.07; Si -0.88 0.61 -3.10"}}, {"site_under_the_outermost_atoms_Å": 5.1, "sublattice": "B", "the_guest_lies": "in the site", "formation_energy_eV": {"rev-vdW-DF2": 1.31, "RPBE": 1.36, "BEEF-vdW": 1.53, "r²SCAN+rVV10": 1.41, "range": "0.22 eV, 16% of their mean size", "signs": "agree"}, "in_rev-vdW-DF2": {"move_off_the_site_Å": 0.04, "height_over_the_clean_face's_outermost_atoms_Å": -5.11, "nearest_neighbours_Å": {"Si": [2.55, 2.55, 2.55, 2.55, 3.04, 3.04], "Ti": [2.74, 2.75, 2.78, 2.78]}, "bader_charge_e": -0.61, "largest_move_of_a_film_atom_Å": 0.14, "it_and_its_neighbours_Å": "Ag 0.00 0.00 -5.11; Si -0.28 -1.98 -6.69; Si 1.75 0.96 -6.69; Si -1.67 -1.00 -3.46; Si 0.35 1.92 -3.46; Ti -2.18 1.50 -4.39; Ti -0.74 0.51 -7.71; Ti 0.47 -2.57 -4.14; Ti 2.57 0.47 -4.14; Si -2.79 -0.16 -6.29; Si -0.84 2.67 -6.29"}}, {"site_under_the_outermost_atoms_Å": 5.4, "sublattice": "A", "the_guest_lies": "in the site", "formation_energy_eV": {"rev-vdW-DF2": 1.65, "RPBE": 1.68, "BEEF-vdW": 1.87, "r²SCAN+rVV10": 1.74, "range": "0.22 eV, 13% of their mean size", "signs": "agree"}, "in_rev-vdW-DF2": {"move_off_the_site_Å": 0.19, "height_over_the_clean_face's_outermost_atoms_Å": -5.47, "nearest_neighbours_Å": {"Si": [2.47, 2.5, 2.98, 2.99], "Ti": [2.67, 2.67, 2.69, 2.69, 2.93, 2.93]}, "bader_charge_e": -0.77, "largest_move_of_a_film_atom_Å": 0.18, "it_and_its_neighbours_Å": "Ag 0.00 0.00 -5.47; Si 1.90 -1.32 -6.33; Si 0.60 -0.42 -3.09; Ti -0.02 2.27 -4.06; Ti -2.13 -0.78 -4.06; Ti 1.43 1.24 -7.38; Ti -0.65 -1.78 -7.38; Ti 2.73 0.29 -4.43; Ti 0.69 -2.65 -4.43; Si -0.74 2.65 -6.64; Si -2.74 -0.25 -6.64"}}], "run_times": ["rev-vdW-DF2 single points on a crystal at several volumes in VASP, 3 runs (1 to 6 atoms): 347 to 1,139 s each on 16 vCPUs (AMD EPYC).", "RPBE single points on a crystal at several volumes in VASP, 3 runs (1 to 6 atoms): 23 to 303 s each on 16 vCPUs (AMD EPYC, Intel Xeon).", "BEEF-vdW single points on a crystal at several volumes in VASP, 3 runs (1 to 6 atoms): 395 to 1,017 s each on 16 vCPUs (AMD EPYC).", "r²SCAN+rVV10 single points on a crystal at several volumes in VASP, 3 runs (1 to 6 atoms): 118 to 1,072 s each on 16 vCPUs (AMD EPYC).", "a search with the learned potential PET-MAD, 5 runs (72 atoms): 45 to 71 s each on 16 vCPUs (AMD EPYC).", "rev-vdW-DF2 relaxation of a slab in VASP, with the learned potential PET-MAD choosing the steps, 7 runs (72 atoms): 392 to 910 s each on 16 vCPUs (AMD EPYC, Intel Xeon).", "rev-vdW-DF2 single point on a slab in VASP, with Bader's charges by critic2, 5 runs (72 atoms): 879 to 2,084 s each on 16 vCPUs (AMD EPYC, Intel Xeon).", "RPBE, BEEF-vdW and r²SCAN+rVV10 single points on a slab in VASP, 5 runs (72 atoms): 2,854 to 5,414 s each on 16 vCPUs (AMD EPYC, Intel Xeon).", "rev-vdW-DF2 test for spin in VASP, 5 runs (72 atoms): 931 to 1,521 s each on 16 vCPUs (AMD EPYC, Intel Xeon)."]}